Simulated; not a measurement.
{"formula": "Ba2La2Se5", "space_group": "Cmce", "property": "effective masses", "method": {"name": "r²SCAN+rVV10 without spin–orbit coupling or phonons, as the bare bands' conductivity masses, averaged over each edge's carriers at 300 K", "program": "The DFT code and BoltzTraP2 26.3.1", "known_error": "In our tests against HSE06 with spin–orbit coupling, r²SCAN's mean masses were 8% off for the electrons of 12 semiconductors and 13% off for the holes of nine, which were mostly too light."}, "notes": ["A carrier's mass is the harmonic mean over directions.", "The distance to the next band is the least at one k-point, among the states within 0.1 eV of the edge.", "Coordinates of k are in the reciprocal axes of the conventional cell.", "The remaining notes are on the crystal's structure and ground state.", "The gap in r²SCAN+rVV10 is typically 20 to 30% too narrow, by our tests."], "structure": {"cell": {"a": 15.768, "b": 8.296, "c": 8.306}, "sites": [["Ba", "8d", 0.2, 0, 0], ["La", "8f", 0, 0.1594, 0.3401], ["Se", "4a", 0, 0, 0], ["Se", "16g", 0.1266, 0.1526, 0.6508]], "relaxed_in": "r²SCAN+rVV10", "starting_structure": "a calculated one from the Alexandria database"}, "values": {"electron_mass_mₑ": 0.88, "electron_masses_by_direction_mₑ": {"along c": 0.59, "along b": 0.66, "along a": 5.8}, "electron_density_of_states_mass_mₑ": 1.2, "effective_density_of_conduction_states_at_300_K_per_cm3": 3.4e+19, "conduction_bottom_at": "zone-boundary point k = (1, 0, 0)", "distance_to_the_next_conduction_band_eV": 0.57, "hole_mass_mₑ": 0.96, "hole_masses_by_direction_mₑ": {"along b": 0.65, "along c": 0.68, "along a": 9.5}, "hole_density_of_states_mass_mₑ": 1.9, "effective_density_of_valence_states_at_300_K_per_cm3": 6.4e+19, "valence_top_at": "Γ", "distance_to_the_next_valence_band_eV": 0.0}, "ground_state": {"method": "r²SCAN+rVV10", "program": "dft", "energy_above_hull_meV_per_atom": 6, "magnetic_order": "none"}, "run_times": {"this_property": ["r²SCAN+rVV10 single point with band energies, 6 runs (18 atoms, 3×3×3 k-mesh): from 18 s (bands at 24 k-points) to 68 s (bands at 320 k-points) on 16 vCPUs (AMD EPYC), summing to 4.8 min.", "BoltzTraP2, band interpolation and Boltzmann transport (18 atoms, 5 bands, 653 irreducible k-points): 9 s on 4 vCPUs (Intel Xeon).", "Together these used 77 vCPU-minutes."]}}